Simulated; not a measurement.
{"formula": "Ba3Te2Se", "space_group": "Immm", "property": "Seebeck coefficient against doping and temperature", "of": {"carriers": "electrons"}, "method": {"name": "Boltzmann equation at a constant relaxation time, on HSE06's bands with spin–orbit coupling, as our own script fitted them to its levels and r²SCAN's", "program": "The DFT code and BoltzTraP2 26.3.1", "known_error": "In our only tests with gaps over 1 eV in r²SCAN, on three oxides and TiCoSb, whose gaps reach 2.2 eV, it fell short of all 14 measured coefficients, typically by a third."}, "notes": ["BoltzTraP2 interpolated the bands from 297 k-points that symmetry leaves distinct, and misses further points near the edges by about 1 meV.", "Each mass is that of one parabolic band with as many electrons and the same conductivity or Seebeck coefficient.", "The values without an axis are for grains of all orientations side by side.", "While one sign of carrier conducts, the coefficient depends on how the relaxation time changes with energy, and not on its length. The second set of values has scattering in proportion to the density of states, which in doped crystals missed measurements by more, nearly always falling short, and sometimes had the wrong sign.", "The highest power factor is sought among the dopings of 10¹⁷ to 10²¹ per cm³ that give the coefficient the carriers' own sign, and leave the Fermi level within 0.5 eV of the gap.", "Doping only moves the Fermi level in the static crystal's bands, which is crude at 10²¹ per cm³. Phonon drag and polarons are left out, and whether the crystal can be so doped or so heated isn't calculated.", "The remaining notes are on the crystal's structure and ground state.", "The gap in r²SCAN+rVV10 is typically 20 to 30% too narrow, by our tests.", "With spin–orbit coupling a gap in r²SCAN+rVV10 is usually too narrow, so it needn't be nearer the real one than the gap without."], "caution": "The crystal's structure or ground state is in some doubt; see the notes after the results.", "structure": {"cell": {"a": 4.851, "b": 6.9, "c": 14.613}, "sites": [["Ba", "2a", 0, 0, 0], ["Ba", "4i", 0, 0, 0.3431], ["Te", "4j", 0.5, 0, 0.1692], ["Se", "2d", 0.5, 0, 0.5]], "relaxed_in": "r²SCAN+rVV10", "starting_structure": "a calculated one from the Alexandria database"}, "values": {"net_doping_per_cm3": [1e+18, 1e+19, 1e+20, 1e+21], "seebeck_coefficient_microvolt_per_K": {"300 K": [-489, -294, -120, -30], "600 K": [-578, -381, -192, -59], "900 K": [-630, -432, -239, -86]}, "seebeck_coefficient_with_scattering_by_density_of_states_microvolt_per_K": {"300 K": [-431, -240, -85, -16], "600 K": [-528, -332, -151, -35], "900 K": [-582, -385, -196, -54]}, "seebeck_coefficient_by_axis_microvolt_per_K": {"a": {"300 K": [-494, -298, -124, -30], "600 K": [-583, -386, -196, -59], "900 K": [-634, -437, -243, -84]}, "b": {"300 K": [-483, -288, -120, -28], "600 K": [-577, -380, -192, -57], "900 K": [-630, -432, -239, -84]}, "c": {"300 K": [-491, -295, -118, -33], "600 K": [-573, -376, -185, -63], "900 K": [-625, -427, -234, -91]}}, "conductivity_over_relaxation_time_1e18_per_ohm_m_s": {"300 K": [0.071, 0.71, 7.0, 59], "600 K": [0.068, 0.68, 6.7, 59], "900 K": [0.066, 0.66, 6.5, 59]}, "conductivity_over_relaxation_time_by_axis_1e18_per_ohm_m_s": {"a": {"300 K": [0.069, 0.69, 7.0, 64], "600 K": [0.069, 0.69, 6.8, 64], "900 K": [0.068, 0.68, 6.7, 63]}, "b": {"300 K": [0.079, 0.79, 7.5, 64], "600 K": [0.074, 0.74, 7.2, 64], "900 K": [0.071, 0.71, 7.0, 63]}, "c": {"300 K": [0.066, 0.66, 6.5, 48], "600 K": [0.063, 0.62, 6.1, 49], "900 K": [0.059, 0.58, 5.7, 50]}}, "fermi_level_above_the_conduction_band_bottom_eV": {"300 K": [-0.08, -0.02, 0.08, 0.36], "600 K": [-0.22, -0.09, 0.05, 0.35], "900 K": [-0.37, -0.19, 0.0, 0.34]}, "conductivity_mass_in_electron_masses": {"300 K": [0.4, 0.4, 0.4, 0.48], "600 K": [0.41, 0.41, 0.42, 0.48], "900 K": [0.43, 0.43, 0.44, 0.48]}, "seebeck_mass_in_electron_masses": {"300 K": [0.96, 0.97, 0.98, 1.0], "600 K": [0.96, 0.96, 0.96, 1.0], "900 K": [0.96, 0.96, 0.96, 1.0]}, "highest_power_factor_over_relaxation_time_1e10_W_per_m_K2_s": {"300 K": 10, "600 K": 26, "900 K": 46}, "doping_at_that_power_factor_per_cm3": {"300 K": 8e+19, "600 K": 2e+20, "900 K": 4e+20}, "seebeck_coefficient_at_that_power_factor_microvolt_per_K": {"300 K": -133, "600 K": -144, "900 K": -136}, "gap_of_these_bands_eV": 2.1}, "ground_state": {"method": "r²SCAN+rVV10", "program": "dft", "energy_above_hull_meV_per_atom": 17, "magnetic_order": "none"}, "notes_on_the_results": {"notes": ["The bands are r²SCAN's, corrected by a fit to HSE06's own levels at 41 k-points. Near the edges the fit misses a point that is left out of it by about 2 meV, on average.", "The bands have a gap of 2.10 eV, against a gap of 1.77 eV in r²SCAN with spin–orbit coupling.", "Within 0.3 eV of their bottom, the conduction bands have minima at the zone-boundary point k = (0.5, 0, 0.5) (2 valleys) and at the zone-boundary point k = (0, 0, 1) (one valley, 0.01 eV higher). Here k is in the reciprocal axes of the conventional cell. Valleys with a barrier of under 15 meV between them count as one.", "The remaining notes are on the crystal's structure and ground state.", "Another structure of this formula, one from OQMD in space group P-3m1, lies 5 meV per atom below the crystal."]}, "run_times": {"this_property": ["r²SCAN single point, 2 runs (6 atoms): 8 s (48 k-points) and 12 s (160 k-points) on 4 vCPUs (AMD EPYC).", "r²SCAN single point with band energies, 2 runs (6 atoms, 48 k-points): 9 s (bands at 21 k-points) and 13 s (bands at 42 k-points) on 4 vCPUs (AMD EPYC).", "r²SCAN+SOC single point with band energies, 3 runs (6 atoms, 48 k-points): from 18 s (bands at 34 k-points) to 49 s (bands at 171 k-points) on 16 vCPUs (Intel Xeon), summing to 92 s.", "r²SCAN+SOC single point with band energies (6 atoms, 48 k-points, bands at 11 k-points): 34 s on 4 vCPUs (Intel Xeon).", "Gaussian-process model of a hybrid's correction to the bands, 3 runs: 1 to 2 s each on 4 vCPUs (AMD EPYC), summing to 4 s.", "HSE06+SOC single point with band energies, 2 runs (6 atoms, 32 k-points, light settings): 48 s (bands at 18 k-points) and 1.7 min (bands at 12 k-points) on 16 vCPUs.", "BoltzTraP2, band interpolation and Boltzmann transport (6 atoms, 8 bands, 297 irreducible k-points): 4 s on 4 vCPUs (AMD EPYC).", "BoltzTraP2, band interpolation and search for valleys (6 atoms, 8 bands, 297 irreducible k-points): 3 s on 4 vCPUs (AMD EPYC).", "Together these used 70 vCPU-minutes."]}}